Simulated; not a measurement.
{"formula": "EuIrGe3", "space_group": "I4mm", "property": "a first look at the mean thermal expansion and, from orthorhombic up, each axis's", "method": {"name": "quasi-harmonic phonons in a learned potential, starting from the crystal as relaxed in r²SCAN", "program": "the learned potential PET-OMat", "settings": {"potential": "PET-OMat"}, "run_in": "PET-OMat", "by_quantity": ["bulk modulus: PET-OMat, Reuss's bound at 300 K, on a structure that the potential relaxed and DFT didn't", "Grüneisen parameter: PET-OMat, quasi-harmonic to first order, on a structure that the potential relaxed and DFT didn't, at 300 K", "heat capacity: PET-OMat, quasi-harmonic to first order, at constant pressure, on a structure that the potential relaxed and DFT didn't, at 300 K", "linear thermal expansion: PET-OMat, quasi-harmonic to first order, on a structure that the potential relaxed and DFT didn't, at 300 K; a mean over directions", "mean linear thermal expansion: PET-OMat, quasi-harmonic to first order, on a structure that the potential relaxed and DFT didn't; a mean over directions"], "in_general": "The potential, not DFT, relaxes the crystal, whose phonons are calculated with it pulled and pushed. Grüneisen's relation gives the expansion, at the volume of 0 K. A potential's phonons can change erratically with strain. Which axis expands most is often wrong. The potential gives the forces and stresses. Our own scripts relax the crystal and take its compliance and force constants by finite differences, phonopy interpolates those, and the scripts sum over the modes.", "caveats": ["This first-order formula was chosen here over the full quasi-harmonic one because it matched measured expansions better, and this crystal may have been among those compared."]}, "caution": "Some of these results are doubtful; see the notes after them.", "structure": {"cell": {"a": 4.426, "c": 10.055}, "sites": [["Eu", "2a", 0, 0, 0], ["Ir", "2a", 0, 0, 0.346], ["Ge", "2a", 0, 0, 0.5831], ["Ge", "4b", 0, 0.5, 0.2414]], "relaxed_in": "r²SCAN", "starting_structure": "a calculated one from the Materials Project"}, "values": {"mean_linear_thermal_expansion_at_300_K_by_a_learned_potential_in_10⁻⁶/K": 11.8, "mean_linear_thermal_expansion_from_300_to_1000_K_by_a_learned_potential_in_10⁻⁶/K": 12.2, "mean_Grüneisen_parameter_at_300_K_by_a_learned_potential": 1.59, "thermal_pressure_coefficient_at_300_K_by_a_learned_potential_in_MPa/K": 3.12, "Reuss_bulk_modulus_at_300_K_by_a_learned_potential_in_GPa": "82.5 (and 90.5 at 0 K without vibrations)", "heat_capacity_at_constant_pressure_at_300_K_by_a_learned_potential_in_J/(K·mol_of_atoms)": 24.4, "thermal_expansion_along_a_at_300_K_by_a_learned_potential_in_10⁻⁶/K": 13.0, "thermal_expansion_along_b_at_300_K_by_a_learned_potential_in_10⁻⁶/K": 13.0, "thermal_expansion_along_c_at_300_K_by_a_learned_potential_in_10⁻⁶/K": 9.6}, "notes_on_the_results": {"notes": ["Thermal expansion, quasi-harmonic to first order, in the learned potential PET-OMat, which learned PBE. The potential itself relaxed the crystal, to 20.25 Å³ per atom, and every value here is for that structure, which DFT didn't relax. The phonons are on a dense mesh, with the crystal pulled and pushed a little. The axes are those of its cell in I4mm, with a = 4.45 and c = 10.21 Å. The values along them are very unsure: the length of our pulls alone can part two equivalent directions by 10 × 10⁻⁶/K, as it did when hcp Zr was treated as orthorhombic. It leaves out electrons, spins, defects, melting and other changes of phase, and any anharmonicity beyond the modes' shift with strain. PET-OMat takes no spins as input, and learned mostly from parallel ones.", "At 300 K the mean linear coefficient is 11.8 × 10⁻⁶/K: 13.0 across c and 9.6 along c. The mean coefficient is 8.9 at 100 K, 11.2 at 200 K, 12.1 at 400 K, 12.2 at 500 K, 12.3 at 700 K, 12.3 at 1000 K and 12.3 at 1300 K, and averages 12.2 from 300 to 1000 K. The modes and the stiffness are kept as at 0 K, so a real crystal's coefficient usually rises further when hot.", "At 300 K the coefficient is the mean Grüneisen parameter, 1.59, times the heat capacity, 1.96 J/(K cm³), over three times the bulk modulus, 88.0 GPa by Reuss's bound, all at the volume that zero-point motion gives at 0 K. The first two multiply to the thermal pressure coefficient, by which the pressure rises at fixed volume: 3.12 MPa/K.", "The lowest third of the modes, at 66 cm⁻¹ on average and with 49% of their kinetic energy on Eu, have a Grüneisen parameter of 1.34, and add 3.4 × 10⁻⁶/K to the mean coefficient. For the middle third (116 cm⁻¹, 72% on Ge) those are 1.65 and 4.1, and for the highest (206 cm⁻¹, 80% on Ge) 1.81 and 4.3.", "If the cell were held, the thermal pressure would grow by 3.13 across c and 3.10 along c, in MPa/K. The compliances that turn that into strain, at the volume of 0 K, are S₁₁ + S₁₂ = 8.45, S₁₃ = −4.35 and S₃₃ = 11.9 per TPa.", "Zero-point motion changes the static crystal's volume by +0.37%, and warming to 300 K by a further +0.79%. That takes the bulk modulus from the static crystal's 90.5 GPa to 82.5. The heat capacity at 300 K is 24.0 J/(K·mol of atoms) at constant volume, and 24.4 at constant pressure."], "on_the_method": {"caveats": ["The phonons are on a dense mesh, with the crystal pulled and pushed a little. The axes are those of its cell in I4mm, with a = 4.45 and c = 10.21 Å. The values along them are very unsure: the length of our pulls alone can part two equivalent directions by 10 × 10⁻⁶/K, as it did when hcp Zr was treated as orthorhombic. It leaves out electrons, spins, defects, melting and other changes of phase, and any anharmonicity beyond the modes' shift with strain."]}}, "run_times": {"this_calculation": ["The learned potential PET-OMat, relaxation (5 atoms): 7 s on 4 vCPUs (AMD EPYC).", "The learned potential PET-OMat, relaxation, and quasi-harmonic phonons in supercells (5-atom unit cell): 41 s on 4 vCPUs (AMD EPYC).", "Together these used 3.2 vCPU-minutes."]}}